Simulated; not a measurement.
{"formula": "AgFe(SO4)2", "space_group": "C2/m", "property": "dielectric response", "method": {"name": "r²SCAN+U (U = 2.5 eV on Fe) finite displacements for the vibrations and the Born charges, by forces and Berry phases, and HSE06 perturbation theory for the electronic permittivity, at 0 K, in its magnetic order and averaged over that order's domains", "program": "dft", "known_error": "In our tests of this method on magnetic insulators in which HSE06 gave a value, most of them with a U, the electronic permittivity was typically 5% from the measured one (12 crystals, whose mean errors reached 10%), and the static one typically 7% (15, many measured at room temperature, whose mean errors reached 21%)."}, "notes": ["Perturbation theory here doesn't take r²SCAN with spin, so the electronic permittivity is HSE06's, on the same structure.", "The indices and the reflectance, at normal incidence, hold well below the gap and above the vibrations, and the polarisability is by Clausius and Mossotti's relation. A single permittivity is a mean over directions, and the single index and the reflectance follow from the mean electronic permittivity. The principal indices are listed lowest first, and the birefringence is their spread.", "Tensors have x along a and y in the plane of a and b, and a Born tensor is that of the atom at its site's listed position, with a row for each direction of the field. An element's sites are numbered in the structure's order.", "The listed frequencies are harmonic, at Γ and transverse, with each degenerate set given once. Stability away from Γ wasn't calculated.", "The remaining notes are on the crystal's structure and ground state.", "In our tests on oxides, the gap in r²SCAN with a U missed measured ones by 0.5 eV on average, and was about as often too wide as too narrow.", "r²SCAN+U can choose the wrong magnetic order, or give one to a crystal that really has none."], "caution": "Some of these results are doubtful; see the notes after them.", "values": {"static_permittivity": 10.0, "electronic_permittivity": 3.13, "ionic_permittivity": 6.88, "refractive_index": 1.77, "principal_refractive_indices": [1.738, 1.785, 1.788], "birefringence": 0.05, "reflectance_below_the_gap": 0.077, "electronic_polarisability_Å3_per_formula_unit": 15.2, "static_permittivity_tensor": [[8.47, 0, -0.06], [0, 14.9, 0], [-0.06, 0, 6.68]], "electronic_permittivity_tensor": [[3.19, 0, -0.04], [0, 3.19, 0], [-0.04, 0, 3.03]], "born_charges_e": [{"site": "Ag", "mean": 1.44, "tensor": [[1.42, 0, 0.05], [0, 1.22, 0], [-0.22, 0, 1.67]]}, {"site": "Fe", "mean": 4.04, "tensor": [[4.4, 0, -0.86], [0, 4.39, 0], [0.63, 0, 3.32]]}, {"site": "S", "mean": 4.32, "tensor": [[4.45, 0, 0.68], [0, 4.93, 0], [-0.39, 0, 3.59]]}, {"site": "O1", "mean": -1.79, "tensor": [[-2.89, 0, -1.25], [0, -1.01, 0], [-0.9, 0, -1.48]]}, {"site": "O2", "mean": -1.44, "tensor": [[-1.4, 0, 0.4], [0, -1.07, 0], [0.6, 0, -1.85]]}, {"site": "O3", "mean": -1.92, "tensor": [[-1.54, -1.05, 0.29], [-1.01, -2.83, 0.57], [0.24, 0.48, -1.38]]}], "infrared_active_frequencies_cm-1": [40, 81, 100, 102, 190, 192, 242, 243, 355, 435, 460, 570, 591, 656, 986, 991, 1048, 1204], "permittivity_that_each_adds": [1.53, 0.18, 0.08, 0.63, 0.69, 0.03, 1.19, 1.17, 0.34, 0.04, 0.04, 0.07, 0.01, 0.06, 0.38, 0.11, 0.23, 0.11], "other_optical_frequencies_cm-1": [73, 136, 171, 175, 230, 311, 431, 466, 581, 584, 654, 977, 1001, 1054, 1261], "highest_polar_longitudinal_frequency_cm-1": 1277}, "structure": {"cell": {"a": 8.086, "b": 5.21, "c": 7.273, "beta": 90.46}, "sites": [["Ag", "2a", 0, 0, 0], ["Fe", "2c", 0, 0, 0.5], ["S", "4i", 0.3564, 0, 0.7182], ["O", "4i", 0.2369, 0, 0.563], ["O", "4i", 0.2809, 0, 0.8975], ["O", "8j", 0.0358, 0.2681, 0.302]], "relaxed_in": "r²SCAN+U (U = 2.5 eV on Fe)", "starting_structure": "a calculated one from the Materials Project"}, "ground_state": {"method": "r²SCAN+U", "program": "dft", "energy_above_hull_meV_per_atom": 1, "magnetic_order": "antiferromagnetic"}, "notes_on_the_results": {"notes": ["Of the 6.88 that the ions add to the mean permittivity, 1.53 comes from the vibration at 40 cm⁻¹ (kinetic energy 67% Ag and 19% O), 1.19 from that at 242 cm⁻¹ (70% Fe and 24% O) and 1.17 from that at 243 cm⁻¹ (54% O and 45% Fe). The polar vibrations' mean frequency, weighted by what each adds and taken over inverse squares, is 79 cm⁻¹.", "The lowest optical vibration's kinetic energy is 67% Ag and 19% O, and the highest one's 56% O and 44% S.", "Where the gap without exact exchange is narrow or closed, as it is here, HSE06's electronic permittivity can be far off.", "The structure's symmetry forbids piezoelectricity.", "For comparison, the crystal was relaxed again and calculated wholly in PBEsol, with a U of 3.5 eV on Fe. Its volume there is 1.9% larger. Its gap on the k-mesh is then 0.84 eV. That gives a mean electronic permittivity of 4.29 and a static one of 13.8, with the lowest vibration at 27 cm⁻¹. That relaxation, and any run in PBEsol with phonons or Berry phases, count in this record's times, but not in its values."]}, "run_times": {"this_property": ["r²SCAN+U finite-difference Γ-point phonons with their ground state, 2 runs (24 atoms, spin-polarised): 11 min (84 k-points) and 36 min (300 k-points) on 16 vCPUs (AMD EPYC).", "r²SCAN+U single point with Berry-phase polarisation, 37 runs (24 atoms, 200 k-points, spin-polarised): 22 to 90 s each on 16 vCPUs (AMD EPYC), summing to 38 min.", "HSE06 single point (24 atoms, 32 k-points, spin-polarised): 45 s on 16 vCPUs (AMD EPYC).", "HSE06 DFPT permittivity and Born charges with their ground state (24 atoms, 32 k-points, further k-points of its own for the field's response, spin-polarised): 7.7 min on 32 vCPUs (AMD EPYC).", "PBEsol+U single point (24 atoms, 32 k-points, spin-polarised): 19 s on 4 vCPUs (AMD EPYC).", "PBEsol+U single point (24 atoms, 128 k-points, spin-polarised): 20 s on 16 vCPUs (AMD EPYC).", "PBEsol+U relaxation, 2 runs (24 atoms, spin-polarised): 18 s (64 k-points, 2 steps) and 21 s (32 k-points, 8 steps) on 16 vCPUs (AMD EPYC).", "PBEsol+U single point with band energies, 2 runs (24 atoms, 128 k-points, spin-polarised): 26 s (bands at 47 k-points) and 42 s (bands at 214 k-points) on 16 vCPUs (AMD EPYC).", "PBEsol+U DFPT Γ-point phonons, permittivity and Born charges with their ground state (24 atoms, 84 k-points, further k-points of its own for the field's response, spin-polarised): 3.0 min on 16 vCPUs (AMD EPYC).", "PBEsol+U DFPT Γ-point phonons with their ground state (24 atoms, 300 k-points, spin-polarised): 12 min on 16 vCPUs (AMD EPYC).", "Together these used 32 vCPU-hours."]}}